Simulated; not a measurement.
{"formula": "Fe2PdBr8", "space_group": "C2/m", "property": "Mössbauer parameters", "of": {"nucleus": "57Fe"}, "method": {"name": "r²SCAN+rVV10", "program": "dft", "known_error": ""}, "notes": ["The parameters are for atoms at rest. Velocities are for the γ ray of 14.41 keV. They are calculated without the U, on the structure and in the magnetic order that r²SCAN+U+rVV10 gave. The splitting has the sign of eQVzz, for the excited level's tabulated quadrupole moment Q of +160 mb (Stone, IAEA, INDC(NDS)-0833, 2021).", "The isomer shift is against α-iron, at room temperature, from the density at the nucleus by a straight line that is fitted to the measured shifts of 37 sites. It puts iron(III) oxides about 0.1 mm/s too high, and high-spin iron(II) salts as much too low. A negative field opposes the moment. The field isn't given as a value for a crystal with a gap, or with O, S, F, Cl or Br, since in high-spin iron(III) salts the functional gives only about 55% of the measured one, and in high-spin iron(II) salts the orbital and dipolar parts, which are left out, can cancel most of it.", "The gradients are those of the magnetic state, whose order, uneven filling of the orbitals or slight distortion can give a site a gradient or an asymmetry that the structure's symmetry forbids.", "Where the asymmetry is near 1, the signs and Vzz's axis say little.", "The remaining notes are on the crystal's structure and ground state.", "In our tests on five chlorides and bromides, the gap in r²SCAN with a U was up to 1.5 eV too narrow.", "r²SCAN+U+rVV10 can choose the wrong magnetic order, or give one to a crystal that really has none."], "caution": "The crystal's structure or ground state is in some doubt; see the notes after the results.", "values": {"sites": {"Fe": {"isomer_shift_mm_per_s": 0.31, "quadrupole_splitting_mm_per_s": 1.09, "Vzz_1e21_V_per_m2": 5.9, "asymmetry": 0.82, "Vzz_axis": "along b", "contact_hyperfine_field_T": null, "spin_moment_in_atomic_sphere_μB": 3.72}}}, "structure": {"cell": {"a": 12.545, "b": 7.699, "c": 7.008, "beta": 94.34}, "sites": [["Fe", "4i", 0.2051, 0, 0.3345], ["Pd", "2a", 0, 0, 0], ["Br", "4i", 0.1573, 0, 0.6469], ["Br", "4i", 0.3863, 0, 0.3158], ["Br", "8j", 0.1164, 0.2298, 0.1468]], "relaxed_in": "r²SCAN+U+rVV10 (U = 2.5 eV on Fe)", "starting_structure": "a calculated one from the Alexandria database"}, "ground_state": {"method": "r²SCAN+U+rVV10", "program": "dft", "energy_above_hull_meV_per_atom": 67, "magnetic_order": "antiferromagnetic"}, "notes_on_the_results": {"notes": ["At Fe the calculation gives a contact hyperfine field of −13.2 T.", "By Löwdin's projections, Fe's d orbitals hold 6.16 electrons, and dxy + dx²−y² − (dxz + dyz)/2 − dz² is +0.11, with z along the axis of Vzz. These counts move charge from anions to cations, so they compare only between sites with like neighbours, and to about 0.03 electron. A positive imbalance makes Vzz more positive, but uneven p orbitals, which aren't counted, often outweigh it.", "The remaining notes are on the crystal's structure and ground state.", "The crystal's relaxation moved far from the starting structure."]}, "run_times": {"this_property": ["r²SCAN+rVV10 single point, 2 runs (22 atoms, spin-polarised): 10 s (60 k-points) and 11 s (18 k-points) on 16 vCPUs.", "r²SCAN+rVV10 single point with electric field gradients (22 atoms, 60 k-points, spin-polarised): 89 s on 16 vCPUs (Intel Xeon).", "r²SCAN+rVV10 single point (22 atoms, 60 k-points, spin-polarised): 60 s on 16 vCPUs (Intel Xeon).", "Together these used 45 vCPU-minutes."]}}